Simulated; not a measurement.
{"formula": "NiPtCu", "space_group": "I4mm", "property": "plasma frequency and Fermi velocity", "method": {"name": "r²SCAN", "program": "The DFT code and BoltzTraP2 26.3.1", "known_error": "In our tests on 28 metals, its plasma frequencies missed the measured ones by 13% in the median and were mostly too high, most of all in the magnets Fe and FeSn, at 1.7 and 2.6 times the measured."}, "notes": ["BoltzTraP2 interpolated the bands from 525 irreducible k-points. The sums over the Fermi surface are at 300 K, without spin–orbit coupling. The plasma frequency is Drude's, unscreened. All electrons are taken to have one mean free path λ, which isn't calculated. Correlations that make electrons heavier are left out.", "These are the figures of the magnetic order that is given, and can change much with that order.", "The remaining notes are on the crystal's structure and ground state.", "r²SCAN can give a metal moments that are too large, or that the real one lacks, and can choose the wrong order."], "caution": "The crystal's structure or ground state is in some doubt; see the notes after the results.", "structure": {"cell": {"a": 2.7, "c": 10.342}, "sites": [["Ni", "2a", 0, 0, 0], ["Pt", "2a", 0, 0, 0.3311], ["Cu", "2a", 0, 0, 0.6541]], "relaxed_in": "r²SCAN", "starting_structure": "a calculated one from the Alexandria database"}, "values": {"plasma_frequency_eV": 6.2, "rms_fermi_velocity_1e5_m_per_s": 4.62, "resistivity_times_mean_free_path_1e-16_ohm_m2": 7.38, "lowest_plasma_frequency_eV": 5.95, "highest_plasma_frequency_eV": 6.32, "resistivity_times_mean_free_path_along_best_axis_1e-16_ohm_m2": 6.92, "resistivity_times_mean_free_path_along_worst_axis_1e-16_ohm_m2": 8.5, "spin_polarisation_of_current_percent": 43}, "ground_state": {"method": "r²SCAN", "program": "dft", "energy_above_hull_meV_per_atom": 87, "magnetic_order": "ferromagnetic", "kind_of_order_is_decided_in_this_method": false}, "notes_on_the_results": {"notes": ["The plasma frequency is 6.32 eV in the ab plane and 5.95 along c, with a root mean square of 6.20.", "The resistivity times λ is 6.92 × 10⁻¹⁶ Ω m² in the ab plane and 8.50 along c, with a harmonic mean of 7.38.", "The mean plasma frequency is 5.25 eV for the majority spin and 3.30 eV for the minority spin, which add in squares. In these sums the two spins have 0.19 and 0.68 states per eV and atom, with root-mean-square velocities of 8.46 and 2.77 × 10⁵ m/s. With one relaxation time, the current's spin polarisation is 43%, in favour of the majority spin.", "The remaining notes are on the crystal's structure and ground state.", "The magnetic order is undecided, since the lowest states are too close to rank with confidence."]}, "run_times": {"this_property": ["r²SCAN single point with band energies, 2 runs (3 atoms, 6,400 k-points, spin-polarised): 63 s (bands at 180 k-points) and 64 s (bands at 320 k-points) on 4 vCPUs (Intel Xeon).", "r²SCAN single point with band energies (3 atoms, 6,400 k-points, bands at 525 k-points, spin-polarised): 25 s on 16 vCPUs (Intel Xeon).", "BoltzTraP2, band interpolation and Boltzmann transport, 2 runs (3 atoms, 11 bands): 19 s (180 irreducible k-points) and 21 s (525 irreducible k-points) on 4 vCPUs (Intel Xeon).", "Together these used 18 vCPU-minutes."]}}